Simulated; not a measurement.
{"formula": "ScNbMo14", "space_group": "Cmmm", "property": "Bader charges", "method": {"name": "r²SCAN, with Bader's analysis of the density", "program": "our DFT code", "known_error": "In our tests on over 100 crystals, our DFT code's and VASP's mean charges of an element differed by 0.01 e in the median, and by about 0.3 e at most, in perchlorates, where our DFT code's match a calculation with all the electrons."}, "notes": ["Sites are numbered by element in the order of the structure's list, and are given only where an element's atoms differ by 0.05 e or more.", "A Bader charge is not an oxidation state: in a salt it's usually smaller, and in an alloy it also counts how the atoms share the space.", "Our own script averages the atoms' charges, and gives any maximum of the density on a bond between two like atoms of a non-metal or metalloid to those atoms.", "Electrons between the atoms, as in an electride, count as an atom's unless the density has a maximum there."], "values": {"mean_charges_e": {"Sc": 1.34, "Nb": 0.56, "Mo": -0.14}, "charges_of_unlike_sites_e": {"Mo1": 0.03, "Mo2": 0.01, "Mo3": -0.38, "Mo4": -0.01, "Mo5": -0.1, "Mo6": -0.19}, "mean_basin_volumes_Å3": {"Sc": 9.7, "Nb": 15.0, "Mo": 16.5}}, "structure": {"cell": {"a": 6.335, "b": 8.984, "c": 8.972}, "sites": [["Sc", "2a", 0, 0, 0], ["Nb", "2b", 0.5, 0, 0], ["Mo", "2c", 0.5, 0, 0.5], ["Mo", "2d", 0, 0, 0.5], ["Mo", "4e", 0.25, 0.25, 0], ["Mo", "4f", 0.25, 0.25, 0.5], ["Mo", "8n", 0, 0.2489, 0.2513], ["Mo", "8o", 0.2517, 0, 0.2584]], "relaxed_in": "r²SCAN", "starting_structure": "a calculated one from the Alexandria database"}, "ground_state": {"method": "r²SCAN", "program": "our DFT code", "energy_above_hull_meV_per_atom": 27, "magnetic_order": "none"}, "run_times": {"this_property": ["Our DFT code, r²SCAN single point with Bader charges (16 atoms, 864 k-points): 35 s on 16 vCPUs (AMD EPYC)."]}}